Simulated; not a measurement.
{"formula": "Na5USe5", "space_group": "C2/m", "property": "effective masses", "method": {"name": "r²SCAN+rVV10 without spin–orbit coupling or phonons, as the bare bands' conductivity masses, averaged over each edge's carriers at 300 K", "program": "The DFT code and BoltzTraP2 26.3.1"}, "notes": ["A carrier's mass is the harmonic mean over directions.", "The distance to the next band is the least at one k-point, among the states within 0.1 eV of the edge.", "The masses are averaged over magnetic domains.", "The moments are held in their order, which a real crystal may have lost at 300 K. Another order, even of nearly the same energy, can halve or double a heavy mass.", "Values are capped at 50 mₑ. A heavier mass is only rough, and the interpolation's noise can make it far too light.", "In reality an actinide's 5f bands are much changed by spin–orbit coupling and by correlation, which are left out, so the figures for any edge that is made of them are only a rough guide.", "The remaining notes are on the crystal's structure and ground state.", "A partly filled 5f shell has several states in r²SCAN, and a calculation can end in one that is up to 0.1 eV per atom above the lowest, with another gap and another ranking of the magnetic orders.", "The ground state's moments on uranium are the spins alone, without the orbital moments that spin–orbit coupling brings. The real moments on uranium, and their order, may be quite different, or they may vanish.", "r²SCAN puts the filled 5f levels of uranium too high and the empty ones too low, so the real gap may be much wider than r²SCAN's.", "With spin–orbit coupling a gap in r²SCAN+rVV10 is usually too narrow, so it needn't be nearer the real one than the gap without.", "r²SCAN+rVV10 can choose the wrong magnetic order, or give one to a crystal that really has none."], "caution": "Some of these results are doubtful; see the notes after them.", "values": {"electron_mass_mₑ": 4.7, "electron_masses_by_direction_mₑ": {"along b": 1.8, "at 18° from [101]": 17, "at 12° from [10−1]": "over 50"}, "electron_density_of_states_mass_mₑ": 7.1, "effective_density_of_conduction_states_at_300_K_per_cm3": 4.8e+20, "distance_to_the_next_conduction_band_of_its_spin_eV": 0.03, "hole_mass_mₑ": 8.0, "hole_masses_by_direction_mₑ": {"at 8° from c": 4.6, "at 8° from the normal to the bc plane": 12, "along b": 14}, "hole_density_of_states_mass_mₑ": 11, "effective_density_of_valence_states_at_300_K_per_cm3": 8.6e+20, "distance_to_the_next_valence_band_of_its_spin_eV": 0.0}, "structure": {"cell": {"a": 13.606, "b": 5.685, "c": 8.162, "beta": 108.36}, "sites": [["Na", "2a", 0, 0, 0], ["Na", "4i", 0.3086, 0, 0.1747], ["Na", "4i", 0.3181, 0, 0.6423], ["U", "2c", 0, 0, 0.5], ["Se", "2d", 0, 0.5, 0.5], ["Se", "4i", 0.1442, 0, 0.3312], ["Se", "4i", 0.1542, 0, 0.8146]], "relaxed_in": "r²SCAN+rVV10", "starting_structure": "a calculated one from the Open Quantum Materials Database"}, "ground_state": {"method": "r²SCAN+rVV10", "program": "dft", "energy_above_hull_meV_per_atom": 30, "magnetic_order": "antiferromagnetic"}, "notes_on_the_results": {"notes": ["Electrons: 1.76 mₑ along b, 17.3 at 18° from [101] and 54 at 12° from [10−1], with a harmonic mean of 4.65. Their density-of-states mass, with all bands and valleys, is 7.13 mₑ. At the edge's own wavevector, the next band of its spin lies 0.23 eV higher. Among the states within 0.1 eV of the edge, that vertical distance falls to about 0.03 eV.", "The magnetic cell is twice as large as the crystal's primitive cell. That folds the bands, so the next band can be the same one, brought from another wavevector.", "The remaining notes are on the crystal's structure and ground state.", "The ground state's band edges weren't searched for again with spin–orbit coupling, so its gap with that may be too wide."], "on_the_method": {"known_error": "We have no test on magnets or on bands as narrow as its electrons' and holes', whose masses depend strongly on the functional, and whose real carriers often hop as small polarons."}}, "run_times": {"this_property": ["r²SCAN+rVV10 single point with band energies, 6 runs (22 atoms, 90 k-points, spin-polarised): from 42 s (bands at 1 k-point) to 5.0 min (bands at 299 k-points) on 16 vCPUs, summing to 14 min.", "BoltzTraP2, band interpolation and Boltzmann transport (22 atoms, 18 bands, 589 irreducible k-points): 13 s on 4 vCPUs (AMD EPYC).", "Together these used 3.7 vCPU-hours."]}}